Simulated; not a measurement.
{"formula": "Ta3AsTe3", "space_group": "P6_3/m", "property": "electric field gradients and quadrupole couplings", "method": {"name": "r²SCAN", "program": "dft", "known_error": "In our tests on 74 crystals, 83 quadrupole couplings of various elements lay typically 10% from the measured ones, and within 25% four times in five, though small ones can be far off."}, "notes": ["The gradients are for atoms at rest. Vzz is the tensor's principal value of largest size. A coupling is the size of eQVzz/h, for the isotope's tabulated quadrupole moment Q (Stone, IAEA, INDC(NDS)-0833, 2021).", "Spin–orbit coupling is left out, which can move the gradients at and beside Ta and Te. In our tests it moved some heavy elements' by next to nothing, and Bi's in Bi₂Se₃ by over half."], "caution": "Some of these results are doubtful; see the notes after them.", "values": {"sites": {"Ta": {"Vzz_1e21_V_per_m2": -5.38, "asymmetry": 0.48, "isotope": "181Ta", "quadrupole_coupling_size_MHz": 413, "highest_NQR_line_MHz": 86.3}, "As": {"Vzz_1e21_V_per_m2": 0.56, "asymmetry": 0.0, "Vzz_axis": "along c", "isotope": "75As", "quadrupole_coupling_size_MHz": 4.2, "highest_NQR_line_MHz": 2.1}, "Te": {"Vzz_1e21_V_per_m2": -11.4, "asymmetry": 0.39}}}, "structure": {"cell": {"a": 10.44, "c": 3.543}, "sites": [["Ta", "6h", 0.5048, 0.1225, 0.25], ["As", "2c", "1/3", "2/3", 0.25], ["Te", "6h", 0.3264, 0.2748, 0.25]], "relaxed_in": "r²SCAN", "starting_structure": "a calculated one, made by putting other elements into a structure from the Materials Project or the Crystallography Open Database and relaxing it with the learned potential PET-OMat"}, "ground_state": {"method": "r²SCAN", "program": "dft", "energy_above_hull_meV_per_atom": 28, "magnetic_order": "none"}, "notes_on_the_results": {"notes": ["At As, a coarser mesh of k-points changes the gradient by 6%.", "By Löwdin's projections, As's p orbital along the axis of Vzz holds 1.25 electrons, and the two across it 1.28 each on average. These counts move charge from anions to cations, so they compare only between sites with like neighbours, and to about 0.03 electron. In our tests an imbalance of under 0.2 electron followed the gradient poorly.", "At Ta and Te, a coarser mesh of k-points may change the gradient by up to a quarter, or by 0.04 × 10²¹ V/m² where it is small."]}, "run_times": {"this_property": ["r²SCAN single point with electric field gradients, 2 runs (14 atoms): 11 s (350 k-points) and 15 s (648 k-points) on 16 vCPUs (AMD EPYC).", "r²SCAN single point (14 atoms, 350 k-points): 15 s on 16 vCPUs (AMD EPYC).", "Together these used 11 vCPU-minutes."]}}